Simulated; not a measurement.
{"formula": "Sr2YNbO6", "space_group": "Pn-3", "property": "relaxed structure and formation energy", "method": {"name": "r²SCAN", "program": "dft", "known_error": "On oxides and halides in our tests, it missed measured formation enthalpies by 0.07 eV per atom and volumes by 1% on average. Its competing phases and elements may have used any of our builds. Put on one zero, their energies agreed within 0.13 meV per atom in nine of ten, but about one magnetic run in fifty ended in another state."}, "notes": ["The hull is built from a list of measured and predicted phases of these elements, in the same method. Most of those were relaxed by a learned potential and then loosely by DFT, which in a few left the potential's cell as it was.", "In our tests the cohesive energies of 22 transition metals missed by 0.4 eV per atom on average, and a compound carries its elements' errors in proportion.", "A label such as Sr1 counts that element's sites, in the structure's order.", "The formation energy is relative to fcc Sr (ferromagnetic in r²SCAN, unlike the real metal; the moments lower that metal by about 8 meV per Sr atom), hcp Y (ferromagnetic in r²SCAN, unlike the real metal; the moments lower that metal by about 40 meV per Y atom), bcc Nb and O₂ molecules.", "The relaxed crystal is itself among the listed phases, one from the Materials Project.", "In a wide-gap oxide of Ti, V, Nb, Ta, Mo or W, the gap in r²SCAN is typically 0 to 15% below the measured edge of absorption, by our tests."], "caution": "Some of these results are doubtful; see the notes after them.", "values": {"formation_energy_eV_per_atom": -3.364, "energy_above_hull_meV_per_atom": 24, "cohesive_energy_eV_per_atom": 6.48, "band_gap_eV": 3.75, "gap_is_direct": true, "least_direct_gap_eV": 3.75, "density_g_per_cm3": 5.28, "volume_Å3_per_atom": 14.24, "magnetic_order": "none", "dimensions_of_bonding": 3, "is_polar": false, "nearest_neighbours_Å": {"Nb–O": 1.99, "Y–O": 2.23, "Sr–O": 2.53}, "neighbours": {"Sr1": "12 O at 2.93 Å", "Sr2": "8 O (4 at 2.53 and 4 at 2.99 Å) [4 more O at 3.33 Å]", "Y": "6 O at 2.23 Å [YO₆ octahedron]", "Nb": "6 O at 1.99 Å [NbO₆ octahedron]", "O": "1 Nb at 1.99 Å, 1 Y at 2.23 Å and 3 Sr (1 at 2.53, 1 at 2.93 and 1 at 2.99 Å)"}, "shortest_distances_of_other_pairs_Å": {"Sr–Y": 3.59, "Sr–Nb": 3.59}, "lowest_mixture_of_other_formulas": [{"formula": "Sr4Nb2O9", "space_group": "P6_3/m", "share_of_atoms": 0.75, "formation_energy_eV_per_atom": -3.182, "structure_is_from": "the Materials Project"}, {"formula": "Y2O3", "space_group": "Ia-3", "share_of_atoms": 0.25, "formation_energy_eV_per_atom": -3.871, "structure_is_from": "the Materials Project"}], "energy_above_that_mixture_meV_per_atom": -10}, "measured": ["Measured on Sr2YNbO6 (P21/c): band gap 3.9 eV (powder, diffuse reflectance).", "Measured on Sr2YNbO6 (P21/c): volume 14.05 Å³/atom (293 K, diffraction)."], "structure": {"origin_choice": 2, "cell": {"a": 8.289}, "sites": [["Sr", "2a", 0.25, 0.25, 0.25], ["Sr", "6d", 0.25, 0.75, 0.75], ["Y", "4b", 0, 0, 0], ["Nb", "4c", 0.5, 0.5, 0.5], ["O", "24h", 0.0314, 0.5371, 0.7645]], "relaxed_in": "r²SCAN", "before_relaxation": {"source": "a calculated one from the Materials Project", "space_group": "Pn-3", "origin_choice": 2, "cell": {"a": 8.37}, "sites": [["Sr", "2a", 0.25, 0.25, 0.25], ["Sr", "6d", 0.25, 0.75, 0.75], ["Y", "4b", 0, 0, 0], ["Nb", "4c", 0.5, 0.5, 0.5], ["O", "24h", 0.0333, 0.5404, 0.7638]]}}, "notes_on_the_results": {"notes": ["A learned potential took the relaxation's first steps, and DFT finished it. Its relaxation looked for no distortion of lower symmetry, except any that an order of spins or orbitals brings. A separate calculation of its harmonic phonons, in the same method, gave an imaginary mode. That may mean that the crystal would distort at 0 K. These values are for the structure as given.", "Through its 12 O, Sr1 shares faces with 4 Y and 4 Nb, edges with 6 Sr, and corners with 12 Sr. Through its 8 O, Sr2 shares edges with 6 Sr, 4 Y and 4 Nb, and corners with 4 Sr. Through its 6 O, Y shares faces with 2 Sr, edges with 6 Sr, and corners with 6 Nb. Through its 6 O, Nb shares faces with 2 Sr, edges with 6 Sr, and corners with 6 Y.", "The crystal lies 24 meV per atom above another structure of this formula, a measured one (COD 2100265) in space group P2_1/c. That structure has a formation energy of −3.388 eV per atom and 14.1 Å³ per atom, and is listed with 20 atoms in its primitive cell. On its own mesh of k-points, that structure's gap is 3.9 eV in r²SCAN.", "No moments survive from a start with parallel spins.", "The band gap is direct, at Γ."]}, "run_times": {"relaxation_and_ground_state": ["The learned potential PET-MAD, first guess at the structure, which DFT may not use (40 atoms): 13 s on 4 vCPUs (AMD EPYC).", "r²SCAN single point (40 atoms, 3×3×3 k-mesh, spin-polarised): 25 s on 4 vCPUs (AMD EPYC).", "r²SCAN single point (40 atoms, 5×5×5 k-mesh): 6 s on 16 vCPUs (AMD EPYC).", "r²SCAN relaxation (40 atoms, 3×3×3 k-mesh, 5 steps): 8 s on 16 vCPUs (Intel Xeon).", "r²SCAN single point with band energies (40 atoms, 3×3×3 k-mesh, bands at 31 k-points): 18 s on 16 vCPUs (AMD EPYC).", "r²SCAN single point with band energies (40 atoms, 3×3×3 k-mesh, bands at 3 k-points): 64 s on 4 vCPUs (Intel Xeon).", "Together these used 15 vCPU-minutes."]}}